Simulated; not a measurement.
{"formula": "CdAlBr4", "space_group": "P-1", "property": "one free layer's structure and bands, and the energy to peel it off the crystal", "method": {"name": "r²SCAN+rVV10, with HSE06 for the gap that is marked so", "program": "dft", "known_error": "In our tests its exfoliation energies lay within the wide scatter of measurements for three crystals and 35% under the one measurement for a fourth, the gaps of 11 monolayers were on average a fifth narrower than tunnelling spectra give on a substrate (which itself narrows them), and the ionisation energies of three dichalcogenides were within 0.15 eV of the usual values on a substrate, so that with the narrow gaps their affinities came out 0.4 to 0.6 eV too large, while wide-gap BN's ionisation energy was 1.5 eV too small. Those tests were all without HSE06."}, "notes": ["The layer's values leave out spin–orbit coupling.", "The shortest contact between the crystal's layers is Br–Br.", "The layer was relaxed with about 14 Å of vacuum between its images, keeping its symmetry, and wasn't tested for distortions or unstable vibrations. Its cell is converged to about 0.3% by its stress, with any steps made between relaxations in fixed cells.", "The space group and the ground state are the bulk crystal's, as are the sizes of the errors in the later notes, though their warnings about the method hold for the layer too.", "The remaining notes are on the crystal's structure and ground state.", "The gap of a halide in r²SCAN+rVV10 is typically 25 to 35% too narrow, by our tests."], "caution": "Some of these results are doubtful; see the notes after them.", "values": {"exfoliation_energy_meV_per_Å2": 11.2, "exfoliation_energy_meV_per_atom": 37, "layer_band_gap_eV": 3.26, "layer_gap_is_direct": false, "layer_least_direct_gap_eV": 3.61, "layer_valence_top_at": "M", "layer_conduction_bottom_at": "Γ", "layer_band_gap_hse06_eV": 3.71, "layer_ionisation_energy_eV": 6.43, "layer_electron_affinity_eV": 3.16, "layer_magnetic_order": "none", "layer_thickness_between_outermost_nuclei_Å": 6.2, "layer_strain_when_freed_percent": {"least": 0.1, "greatest": 0.5}, "layer_spacing_in_the_crystal_Å": 9.49, "shortest_contact_between_layers_Å": 3.93}, "structure": {"free_layer": {"layer_group_in_its_standard_setting": "p-3", "cell": {"a": 6.742, "b": 6.742, "gamma": 120.0}, "columns": ["element", "x", "y", "height_Å"], "atoms": [["Cd", 0.0, 0.0, -1.313], ["Cd", 0.0, 0.0, 1.313], ["Al", 0.6667, 0.3333, -2.24], ["Al", 0.3333, 0.6667, 2.24], ["Br", 0.3375, 0.3161, -3.101], ["Br", 0.6839, 0.0213, -3.101], ["Br", 0.9787, 0.6625, -3.101], ["Br", 0.3333, 0.6667, -0.028], ["Br", 0.6667, 0.3333, 0.028], ["Br", 0.0213, 0.3375, 3.101], ["Br", 0.3161, 0.9787, 3.101], ["Br", 0.6625, 0.6839, 3.101]], "relaxed_in": "r²SCAN+rVV10"}, "bulk_crystal": {"cell": {"a": 6.728, "b": 6.724, "c": 9.755, "alpha": 76.49, "beta": 83.1, "gamma": 59.82}, "sites": [["Cd", "2i", 0.0052, 0.451, 0.1383], ["Al", "2i", 0.3336, 0.7527, 0.2368], ["Br", "2i", 0.0183, 0.7077, 0.3263], ["Br", "2i", 0.3187, 0.05, 0.329], ["Br", "2i", 0.3333, 0.8358, 0.9977], ["Br", "2i", 0.3365, 0.5948, 0.6758]], "relaxed_in": "r²SCAN+rVV10", "starting_structure": "a guess, made by putting other elements into another crystal's structure, and relaxing or resizing it with learned potentials"}}, "ground_state": {"method": "r²SCAN+rVV10", "program": "dft", "energy_above_hull_meV_per_atom": 0, "magnetic_order": "none"}, "notes_on_the_results": {"notes": ["Where the edges lie is less sure than the gap, since other valleys may come close.", "In HSE06, by the DFT code, at the same positions and without spin–orbit coupling, the layer's gap is 3.71 eV, indirect by 0.39 eV. The crystal's gap in HSE06 is 3.50 eV."]}, "run_times": {"this_property": ["r²SCAN+rVV10 single point, 7 runs (12 atoms, 48 k-points): 3 to 9 s each on 16 vCPUs, summing to 34 s.", "r²SCAN+rVV10 single point, 2 runs (12 atoms, 16 k-points, cell with vacuum): 10 to 12 s each on 4 vCPUs (Intel Xeon).", "r²SCAN+rVV10 relaxation in a fixed cell, 5 runs (12 atoms, 16 k-points, cell with vacuum): from 6 s to 17 s (both of those: 4 steps) on 16 vCPUs, summing to 53 s.", "r²SCAN+rVV10 single point with band energies, 2 runs (12 atoms, 16 k-points, cell with vacuum): 4 s (bands at 16 k-points) and 19 s (bands at 70 k-points) on 16 vCPUs.", "HSE06 single point with band energies, 2 runs (12 atoms): 17 s (18 k-points, bands at 4 k-points) and 74 s (9 k-points, bands at 3 k-points, cell with vacuum) on 16 vCPUs (Intel Xeon).", "Together these used 55 vCPU-minutes."]}}